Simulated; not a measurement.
{"formula": "Ba2IrNbO6", "space_group": "Fm-3m", "property": "spin–orbit splittings at the band edges", "method": {"name": "r²SCAN with spin–orbit coupling", "program": "dft", "known_error": "In our tests on 11 semiconductors with no atom heavier than tellurium, r²SCAN's split-off energies were typically 5% under the measured ones (in Carrier and Wei, arXiv:cond-mat/0403409), while its gaps are usually too narrow, and its spin splittings have had only one test against measurement (Sakano et al., arXiv:1205.3005)."}, "notes": ["The bands, and so the gap, were made self-consistent with spin–orbit coupling, with no atom moved.", "The crystal has an inversion, which with time reversal keeps every level twofold, so no band's spins are split.", "The remaining notes are on the crystal's structure and ground state.", "In our tests on compounds of Rh, Ir, Pd, Pt or Au with oxygen or a halogen, the gap in r²SCAN was typically 30 to 50% narrower than HSE06's, which may itself be too wide.", "With spin–orbit coupling a gap in r²SCAN is usually too narrow, so it needn't be nearer the real one than the gap without."], "structure": {"cell": {"a": 8.113}, "sites": [["Ba", "8c", 0.25, 0.25, 0.25], ["Ir", "4a", 0, 0, 0], ["Nb", "4b", 0.5, 0.5, 0.5], ["O", "24e", 0.2542, 0, 0]], "relaxed_in": "r²SCAN", "starting_structure": "a calculated one from the Alexandria database"}, "values": {"r²SCAN_gap_without_the_coupling_eV": 1.7, "r²SCAN_gap_with_the_coupling_eV": 1.54, "valence_top_at": "X", "conduction_bottom_at": "Γ", "valence_spin_splitting_meV": 0, "valence_spin_splitting_coefficient_α_eV_Å": 0, "conduction_spin_splitting_meV": 0, "conduction_spin_splitting_coefficient_α_eV_Å": 0}, "ground_state": {"method": "r²SCAN", "program": "dft", "energy_above_hull_meV_per_atom": 10, "magnetic_order": "none"}, "notes_on_the_results": {"notes": ["Without the coupling, neither edge is a threefold level that lies clear of the other bands, so no split-off energy is given."]}, "run_times": {"this_property": ["r²SCAN+SOC single point with band energies (10 atoms, 4×4×4 k-mesh, with a search for the band edges over many further k-points): 7 s on 16 vCPUs (AMD EPYC)."]}}